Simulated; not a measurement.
{"formula": "Pb2CdBr6", "space_group": "P-3", "property": "effective masses", "method": {"name": "r²SCAN+rVV10 without spin–orbit coupling or phonons, as the bare bands' conductivity masses, averaged over each edge's carriers at 300 K", "program": "The DFT code and BoltzTraP2 26.3.1", "known_error": "Without spin–orbit coupling, masses in compounds of Tl, Pb, Bi, Po or At can be far off, and in our tests on two lead chalcogenides were about four times the measured ones or more."}, "notes": ["A carrier's mass is the harmonic mean over directions.", "The distance to the next band is the least at one k-point, among the states within 0.1 eV of the edge.", "Spin–orbit coupling on its heavy atoms can change the masses markedly.", "Coordinates of k are in the reciprocal axes of the conventional cell.", "The remaining notes are on the crystal's structure and ground state.", "Without spin–orbit coupling, the gap in r²SCAN+rVV10 of a halide of Tl or Pb is typically about 10% too narrow.", "With spin–orbit coupling a gap in r²SCAN+rVV10 is usually too narrow, so it needn't be nearer the real one than the gap without."], "caution": "The crystal's structure or ground state is in some doubt; see the notes after the results.", "structure": {"cell": {"a": 7.454, "c": 5.845}, "sites": [["Pb", "2d", "1/3", "2/3", 0.0929], ["Cd", "1a", 0, 0, 0], ["Br", "6g", 0.0723, 0.3475, 0.7465]], "relaxed_in": "r²SCAN+rVV10", "starting_structure": "a calculated one, made by putting other elements into a structure from the Materials Project or the Crystallography Open Database and relaxing it with the learned potential PET-OMat"}, "values": {"electron_mass_mₑ": 0.78, "electron_masses_by_direction_mₑ": {"in the ab plane": 0.75, "along c": 0.86}, "electron_density_of_states_mass_mₑ": 1.2, "effective_density_of_conduction_states_at_300_K_per_cm3": 3.3e+19, "conduction_bottom_at": "near k = (0.02, 0, 0.24)", "distance_to_the_next_conduction_band_eV": 0.33, "hole_mass_mₑ": 2.1, "hole_masses_by_direction_mₑ": {"in the ab plane": 2.0, "along c": 2.5}, "hole_density_of_states_mass_mₑ": 4.4, "effective_density_of_valence_states_at_300_K_per_cm3": 2.4e+20, "valence_top_at": "near k = (0.04, 0, 0.37)", "distance_to_the_next_valence_band_eV": 0.11}, "ground_state": {"method": "r²SCAN+rVV10", "program": "dft", "energy_above_hull_meV_per_atom": 28, "magnetic_order": "none"}, "notes_on_the_results": {"notes": ["The remaining notes are on the crystal's structure and ground state.", "The crystal's relaxation moved far from the starting structure."]}, "run_times": {"this_property": ["r²SCAN+rVV10 single point with band energies, 2 runs (9 atoms, 36 k-points): 9 s (bands at 2 k-points) and 15 s (bands at 44 k-points) on 4 vCPUs (Intel Xeon).", "r²SCAN+rVV10 single point with band energies, 4 runs (9 atoms, 36 k-points): from 6 s (bands at 254 k-points) to 12 s (bands at 277 k-points) on 16 vCPUs, summing to 38 s.", "BoltzTraP2, band interpolation and Boltzmann transport (9 atoms, 6 bands, 543 irreducible k-points): 7 s on 4 vCPUs (AMD EPYC).", "Together these used 12 vCPU-minutes."]}}